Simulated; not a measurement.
{"formula": "ScPt5", "space_group": "P-62m", "property": "optical response and colour of a metal", "method": {"name": "r²SCAN", "program": "dft", "known_error": "In our tests on 21 metals, its reflectance near 633 nm missed the measured one by 4 percentage points in the median, but by 19 to 28 in copper, TiN and AuAl₂, and in an earlier test by 38 in VN."}, "notes": ["The spectrum is that of independent particles, without local fields or spin–orbit coupling. The free electrons' damping isn't calculated, but taken as 0.1 eV. The transitions between bands are smeared by 0.1 eV, and their lifetimes, which would smooth peaks and dips, are left out.", "A reflectance is a flat surface's at normal incidence, and the colour is that of its mirror reflection in daylight. They and ε are means over polarisations. The film is free-standing and has that mean ε, and the sunlight is AM1.5G. The sphere is far smaller than the wavelength, and a value for a range is a mean over photon energy. The dip is the lowest clear local minimum from 390 to 750 nm, and its place is only rough.", "The lowest plasmon is taken as the first energy at which ε₁ rises through zero with an ε₂ under 2, or under 5 if that zero is sharp. The strongest peak of energy loss can lie far higher. Over 8 eV ε₁ often grazes zero, so the plasmon can be many eV wide, and another zero could have counted. Its energy hasn't been tested against measurement."], "caution": "The crystal's structure or ground state is in some doubt; see the notes after the results.", "structure": {"cell": {"a": 4.899, "c": 4.562}, "sites": [["Sc", "1a", 0, 0, 0], ["Pt", "2c", "1/3", "2/3", 0], ["Pt", "3g", 0.3466, 0, 0.5]], "relaxed_in": "r²SCAN", "starting_structure": "a calculated one from the Alexandria database"}, "values": {"unscreened_plasma_energy_of_free_electrons_eV": 4.78, "least_unscreened_plasma_energy_over_polarisations_eV": 4.7, "polarisation_of_plasmon_and_onset": "none, as they are those of the mean ε", "lowest_plasmon_eV": 23.85, "interband_onset_eV": null, "reflectance_percent": {"450 nm": 53, "550 nm": 58, "633 nm": 65, "650 nm": 66}, "permittivity_at_633_nm": {"ε1": -12, "ε2": 21}, "dip_in_reflectance": {"wavelength_nm": 460, "reflectance_percent": 52}, "interband_ε2": {"0.5 eV": 119, "0.75 eV": 56, "1 eV": 42, "1.25 eV": 33, "1.5 eV": 34, "2 eV": 20, "3 eV": 17, "5 eV": 9.9}, "plasmonic_quality_−ε1/ε2_at_633_nm": 0.54, "colour_CIELAB": {"L*": 81, "a*": 3, "b*": 5, "C*": 6}, "sunlight_absorbed_by_an_opaque_piece_percent": 35, "daylight_through_a_10_nm_film_percent": 25, "width_of_hyperbolic_range_eV": 0.0, "absorption_of_a_small_sphere_in_water_um2_per_um3": {"400 to 700 nm": 15, "700 to 1350 nm": 4.3}, "mean_interband_ε2_from_800_to_2500_nm": 50}, "ground_state": {"method": "r²SCAN", "program": "dft", "energy_above_hull_meV_per_atom": 95, "magnetic_order": "none"}, "notes_on_the_results": {"notes": ["The free electrons' plasma energy is 4.78 eV (4.8 across c and 4.7 along c). The mean ε₁ first rises through zero at 3.55 eV, but with an ε₂ of 12 that is too damped to count as a plasmon. The lowest zero that is sharp, or has little loss, is the plasmon at 23.85 eV.", "The mean ε₂ of the transitions between bands is already over 1 at 0.3 eV, the lowest energy that is looked at, so no onset is given. A clear window, in which it stays under 1 just above the plasmon, is looked for only where the plasmon lies under 5 eV.", "At 633 nm, by axis, ε is −5.4 + 20i across c and −24 + 24i along c. Depending on the polarisation, it reflects 60% across c and 77% along c, a contrast of 18 points by the unrounded values.", "The absorption of a small sphere of it in water has no strong, clear peak between 0.5 and 5 eV, but rises to 52 μm² per μm³ by 5 eV. The sphere's plasmon needs ε₁ near −3.5 and a small ε₂.", "From 2.28 eV to 2.97 eV, ε₁ is negative for one polarisation and positive for another, and that is the widest of several such stretches. But to count as hyperbolic it has to be larger in size than ε₂ in both, and no such range is 0.05 eV wide. Within that stretch it comes nearest at 2.80 eV, where ε is 4.3 + 18i across c and −8.8 + 11i along c.", "The remaining notes are on the crystal's structure and ground state.", "Another structure of this formula, one from Alexandria in space group Cmmm, lies 89 meV per atom below the crystal."]}, "run_times": {"this_property": ["r²SCAN single point with independent-particle optics (6 atoms, 810 k-points, 112 bands, k·p interpolation between the k-points): 1.9 min on 4 vCPUs (Intel Xeon)."]}}